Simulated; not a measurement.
{"step": "CCH2CH2CO* → CCHCH2CO* + H*", "face": "Ru(0001)", "about": "Part of a network of reactions for the thermal atomic layer deposition of Ru on itself. The slab was cut from the crystal at rev-vdW-DF2's lattice (a = 2.711, c = 4.276 Å), and is 6.4 Å thick, with its lowest 50% of atoms held. In rev-vdW-DF2's tests of this slab with Cl, CO and an adatom, a finer k-mesh than the energies' moved an energy of adsorption by up to 0.01 eV (0.5%), a wider cell (where the site was the same) by 0.01 eV (0.6%), and more held layers by 0.07 eV (3.3%), where the percentages are of those energies' mean size.", "method": "Plane-wave PAW DFT in our DFT code. rev-vdW-DF2 made the structures and vibrations, from starts that learned potentials proposed, and r²SCAN+rVV10, optB88-vdW and RPBE are single points on those structures. optB88-vdW is close kin to rev-vdW-DF2, so their agreement shows little, and RPBE has no dispersion, so it binds large fragments too weakly. A star marks what is adsorbed. Each fragment is alone in its cell on a clean face, where a film that grows is crowded and rough. Energies are electronic, with no zero-point energy unless they say so. The slab is Ru64, with its lowest 32 atoms held, in a cell of 1.02 nm² by 22.5 Å, with a dipole correction. Its k-mesh is 2×2 shifted for structures and 3×3 shifted for energies, which are extrapolated from a Gaussian smearing of 0.2 eV. Each energy had a search for lower electronic states. rev-vdW-DF2's also tested for a magnet, and the other methods have spin only where it found one. Wavenumbers are with the slab held still, so by the reduced mass the stretch of a bond to one of its atoms is too low, by up to about half where that atom is much the lighter. Reactants and products are each at their lowest found, and apart, from runs that aren't among those timed here. Atoms count as bonded within 1.22 times the sum of their covalent radii plus 0.1 Å, and hollows of different stacking aren't told apart.", "search": "The learned potential PET-MAD began 18 scans and 40 guesses with the bonds half made, and refined the lowest, which it also tried at 24 other places. Another learned potential climbed from 32 copies of the lowest tops. DFT tried 2 of the lowest paths, and a lower one may exist. Moves between sites and conformers are taken to be faster than the step. One calculator jumped between all these structures, which is the likely cause of any warning on its trajectory's energy.", "known_errors": ["Against 15 barriers of small molecules on Ru, Rh, Ir and NiAl, derived from measurements (three are those of functionals that match molecular beams, one of them RPBE), the mean absolute error was 0.41 eV (46% of the mean size) in rev-vdW-DF2, 0.50 (55%) in r²SCAN+rVV10, 0.35 (39%) in optB88-vdW and 0.16 (18%) in RPBE. On average rev-vdW-DF2 put the 7 from the gas 0.56 eV (77%) too low, the 5 splittings on the surface 0.29 eV (31%) too low and the 3 recombinations 0.28 eV (22%) too high. In rev-vdW-DF2, 29 differences between them of over 0.2 eV (0.87 on average) were 58% off, and 86% had the right sign. So rev-vdW-DF2 missed our pass mark (0.2 eV and 25%, with differences under 50% off and 85% right in sign). RPBE met it. Trends between faces are barely tested. No measured case had a halogen, a precursor or a large ligand, or was on Mo or a silicide.", "A random 162 steps were searched again on PET-MAD alone, about three times as hard and from another seed. In rev-vdW-DF2 its top was over 0.1 eV lower (about 14% of a typical barrier) in 24, and that much higher in 11. Only 10 of the lower ones were converged saddles that lead to the products, and those were at most 0.5 eV lower.", "As a test of the program alone, VASP made r²SCAN+rVV10 single points on the same structures for 1099 steps of smaller fragments without spin. Its barriers differed from our DFT code's by a mean 0.004 eV (0.6% of their mean size), and by at most 0.03."], "outcome": "The top is a saddle that was converged on DFT's forces, with a negative curvature along its mode. DFT relaxations from its two sides gave the structures before and after it. Those could stop at 0.05 eV/Å, so either may be a shelf and no true minimum.", "top_above_the_reactants_eV": {"rev-vdW-DF2": 0.48, "r²SCAN+rVV10": 0.48, "optB88-vdW": 0.6, "RPBE": 0.73, "range": "0.25 eV, 44% of their mean size (0.12 eV without RPBE)"}, "reaction_energy_eV": {"rev-vdW-DF2": -0.06, "r²SCAN+rVV10": -0.07, "optB88-vdW": 0.06, "RPBE": 0.19, "range": "0.26 eV, of values near zero (0.13 eV without RPBE)", "signs": "differ"}, "rates": {"about": "By transition-state theory, at kT/h over the highest in free energy of the top and the two sides, with no tunnelling, diffusion or count of equivalent paths. Where two fragments meet, a constant is per site, and is to be multiplied by both coverages. The adsorbate's atoms vibrate harmonically on a rigid slab, with imaginary modes and those under 50 cm⁻¹ raised to that, which understates the entropy of what is loosely bound.", "°C": [200, 300, 400], "forward": {"rev-vdW-DF2_zero_point_change_to_the_top_eV": -0.17, "rev-vdW-DF2_prefactor_over_the_top_at_300_°C_per_s": "3.7e+12", "log10_rate_constant_per_s": {"rev-vdW-DF2": [9.2, 9.9, 10.3], "r²SCAN+rVV10": [9.2, 9.8, 10.3], "optB88-vdW": [7.9, 8.8, 9.4], "RPBE": [6.5, 7.6, 8.4], "range": [2.7, 2.3, 1.9], "range_without_RPBE": [1.3, 1.1, 0.9]}}, "backward": {"rev-vdW-DF2_zero_point_change_to_the_top_eV": 0.0, "rev-vdW-DF2_prefactor_over_the_top_at_300_°C_per_s": "8.5e+12", "log10_rate_constant_per_s": {"rev-vdW-DF2": [7.2, 8.2, 9.0], "r²SCAN+rVV10": [7.0, 8.1, 8.8], "optB88-vdW": [7.1, 8.1, 8.9], "RPBE": [7.2, 8.2, 8.9], "range": [0.2, 0.1, 0.2], "range_without_RPBE": [0.2, 0.1, 0.2]}}}, "in_rev-vdW-DF2": {"apart": {"CCH2CH2CO*": "C to 3 Ru; C to 1 Ru; O to 1 Ru", "CCHCH2CO*": "C to 3 Ru; C to 1 Ru; C to 2 Ru; O to 1 Ru", "H*": "H to 3 Ru"}, "along_the_path": {"before": {"eV_against_the_top_on_the_structures_mesh": -0.5, "parting_C2–H3_Å": 1.1, "bonded": "C to 3 Ru; C to 1 Ru; O to 1 Ru"}, "top": {"eV_against_the_top_on_the_structures_mesh": 0.0, "parting_C2–H3_Å": 1.62, "bonded": "C to 3 Ru; C to 1 Ru; H to 1 Ru; C to 2 Ru; O to 1 Ru"}, "after": {"eV_against_the_top_on_the_structures_mesh": -0.48, "parting_C2–H3_Å": 2.65, "bonded": "C to 3 Ru; C to 1 Ru; H to 3 Ru; C to 2 Ru; O to 1 Ru"}}, "at_the_top": {"bonds_to_the_slab_Å": {"C1–Ru(s)": [1.96, 2.02, 2.09], "C2–Ru(s)": [2.32], "H3–Ru(s)": [1.69], "C8–Ru(s)": [2.11, 2.2], "O9–Ru(s)": [2.08]}, "own_bonds_Å": {"C1–C2": 1.43, "C2–H4": 1.09, "C2–C5": 1.51, "C5–H6": 1.11, "C5–H7": 1.1, "C5–C8": 1.53, "C8–O9": 1.3}, "bader_charge_e": -0.98, "bader_charges_e": {"C1": -0.49, "C2": -0.05, "H3": -0.06, "H4": 0.07, "C5": 0.04, "H6": 0.04, "H7": 0.04, "C8": 0.44, "O9": -1.02}, "work_function_eV": {"clean": 5.3, "with_it": 4.74}, "d_band_centre_of_the_bonded_atoms_when_clean_eV": -1.46, "largest_move_of_a_slab_atom_Å": 0.15, "wavenumbers_cm-1": "824i 135 170 202 226 291 341 395 450 493 528 555 697 855 934 973 1011 1102 1153 1211 1254 1302 1384 1781 2906 2952 3036", "structure_Å": "C1 0.00 0.00 1.28; C2 -0.97 -0.27 2.30; H3 -2.24 -1.01 1.63; H4 -0.81 -1.09 3.00; C5 -1.58 1.01 2.83; H6 -0.98 1.38 3.68; H7 -2.62 0.90 3.18; C8 -1.50 2.04 1.70; O9 -1.71 3.29 1.98; Ru(s) -1.54 -0.79 0.12; Ru(s) -0.13 1.66 0.13; Ru(s) 1.32 -0.80 0.07; Ru(s) -2.87 1.59 0.04; Ru(s) -1.48 3.98 0.03"}}, "run_times": ["a search for a fragment's poses with the learned potential PET-MAD (73 atoms): 465 s on 16 vCPUs (AMD EPYC).", "a search for a step's saddles with the learned potential PET-MAD (73 atoms): 924 s on 16 vCPUs (Intel Xeon).", "rev-vdW-DF2 search for a saddle and its ends in our DFT code, with the learned potential PET-MAD choosing the steps, 2 runs (73 atoms): 485 to 1,029 s each on 16 vCPUs (AMD EPYC, Intel Xeon).", "rev-vdW-DF2 relaxation of a slab in our DFT code (64 atoms): 29 s on 16 vCPUs (AMD EPYC).", "rev-vdW-DF2 single point on a slab in our DFT code, with a search for lower electronic states, 3 runs (64 to 73 atoms): 16 to 310 s each on 16 vCPUs (AMD EPYC).", "r²SCAN+rVV10 single point on a slab in our DFT code, with a search for lower electronic states, 2 runs (64 to 73 atoms): 130 to 316 s each on 16 vCPUs (AMD EPYC, Intel Xeon).", "optB88-vdW single point on a slab in our DFT code, with a search for lower electronic states, 2 runs (64 to 73 atoms): 32 to 96 s each on 16 vCPUs (AMD EPYC, Intel Xeon).", "RPBE single point on a slab in our DFT code, with a search for lower electronic states, 2 runs (64 to 73 atoms): 24 to 52 s each on 16 vCPUs (AMD EPYC).", "searches for saddles and their ends with a learned potential, and not DFT (73 atoms): 12 s on one shared H100.", "rev-vdW-DF2 force constants of an adsorbate by finite differences in our DFT code, 2 runs (73 atoms): 483 to 1,179 s each on 16 vCPUs (AMD EPYC, Intel Xeon)."]}